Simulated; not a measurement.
{"formula": "Sr2PtO4", "space_group": "I4_1/acd", "property": "band gap under pressure", "method": {"name": "r²SCAN, from cells of slightly less and more volume with the shape and atoms relaxed, at 0 K", "program": "dft", "known_error": "In our tests of r²SCAN on nine mostly stiff crystals without moments, the gap's dE/d ln V was on average 1.0 eV from the measured one and its dE/dP 7 meV per GPa, though a soft crystal's error per GPa can be many times that."}, "notes": ["The slopes leave out spin–orbit coupling, which can change them."], "caution": "The crystal's structure or ground state is in some doubt; see the notes after the results.", "values": {"gap_slope_with_pressure_meV_per_GPa": 22.8, "gap_slope_with_log_volume_eV": -3.1, "least_direct_gap_slope_with_log_volume_eV": -3.11, "hydrostatic_bulk_modulus_GPa": 136}, "structure": {"origin_choice": 2, "cell": {"a": 5.494, "c": 26.05}, "sites": [["Sr", "16d", 0, 0.25, 0.0499], ["Pt", "8a", 0, 0.25, 0.375], ["O", "16d", 0, 0.25, 0.2955], ["O", "16f", 0.1855, 0.4355, 0.125]], "relaxed_in": "r²SCAN", "starting_structure": "a calculated one from the Alexandria database"}, "ground_state": {"method": "r²SCAN", "program": "dft", "energy_above_hull_meV_per_atom": 12, "band_gap_eV": 0.92, "band_gap_with_spin_orbit_eV": 0.82, "magnetic_order": "none"}, "notes_on_the_results": {"notes": ["With 2% less and more volume (steps of 0.02 in ln V), and the shape and atoms relaxed, the pressure changes by +2.86 and −2.58 GPa, which is a bulk modulus of 136 GPa. Each 1% of volume changes a by 0.33% and c by 0.33%.", "The r²SCAN gap changes by +62 meV when squeezed and by −62 meV when stretched, so dE/d ln V is −3.10 eV and dE/dP is 22.8 meV per GPa.", "The least direct gap changes by +60 meV when squeezed and by −64 meV when stretched, so its dE/d ln V is −3.11 eV and its dE/dP is 22.8 meV per GPa.", "The remaining notes are on the crystal's structure and ground state.", "In our tests on compounds of Rh, Ir, Pd, Pt or Au with oxygen or a halogen, so narrow a gap in r²SCAN was typically 45 to 65% narrower than HSE06's, which may itself be too wide."]}, "run_times": {"this_property": ["r²SCAN relaxation in a fixed cell, 5 runs (28 atoms, 100 k-points): from 11 s (1 step) to 20 s (4 steps) on 16 vCPUs (AMD EPYC), summing to 74 s.", "r²SCAN single point with band energies, 3 runs (28 atoms, 64 k-points, bands at 20 k-points): 10 to 12 s each on 16 vCPUs (AMD EPYC), summing to 32 s.", "Together these used 28 vCPU-minutes."]}}